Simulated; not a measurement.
{"formula": "FeVTe4", "space_group": "C2/m", "property": "band gap", "method": {"name": "HSE06, without phonons or spin–orbit coupling", "program": "dft", "known_error": "In our tests HSE06 left no gap in two magnets that are measured to have one of about 1 eV or more."}, "notes": ["The calculation keeps the crystal's symmetry, so it could miss a gap that needs orbitals or charges to order, or atoms to pair.", "The remaining notes are on the crystal's structure and ground state.", "r²SCAN+rVV10 can give a metal moments that are too large, or that the real one lacks, and can choose the wrong order."], "caution": "The crystal's structure or ground state is in some doubt; see the notes after the results.", "values": {"band_gap_eV": 0.0}, "structure": {"cell": {"a": 13.175, "b": 3.635, "c": 6.601, "beta": 100.3}, "sites": [["Fe", "2a", 0, 0, 0], ["V", "2d", 0, 0.5, 0.5], ["Te", "4i", 0.1249, 0, 0.3676], ["Te", "4i", 0.3793, 0, 0.1188]], "relaxed_in": "r²SCAN+rVV10", "starting_structure": "a calculated one from the Alexandria database"}, "ground_state": {"method": "r²SCAN+rVV10", "program": "dft", "energy_above_hull_meV_per_atom": 89, "band_gap_eV": 0.0, "band_gap_with_spin_orbit_eV": 0.0, "magnetic_order": "antiferromagnetic", "kind_of_order_is_decided_in_this_method": false}, "notes_on_the_results": {"notes": ["The remaining notes are on the crystal's structure and ground state.", "The magnetic order is undecided, since the lowest states are too close to rank with confidence."]}, "run_times": {"this_property": ["HSE06 single point with band energies (12 atoms, 56 k-points, bands at 10 k-points, spin-polarised): 2.6 min on 16 vCPUs (Intel Xeon).", "HSE06 single point with band energies (12 atoms, 56 k-points, bands at 10 k-points, spin-polarised): 94 s on 32 vCPUs (Intel Xeon).", "PBEsol+U single point, 5 runs (12 atoms, 8 k-points, spin-polarised): 13 to 17 s each on 4 vCPUs (Intel Xeon), summing to 75 s.", "PBEsol+U search for the lowest filling of the orbitals (12 atoms, 8 k-points, spin-polarised, light settings): 12 min on 4 vCPUs (Intel Xeon).", "PBEsol+U single point, 2 runs (12 atoms, 8 k-points, spin-polarised): 59 s to 2.3 min each on 4 vCPUs (Intel Xeon).", "Together these used 2.6 vCPU-hours."]}}